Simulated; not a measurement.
{"formula": "Cs2RbPuF6", "space_group": "Fm-3m", "property": "band gap", "method": {"name": "HSE06, without phonons or spin–orbit coupling", "program": "dft", "known_error": "We have no test on such magnets, and in our tests on four magnetic dioxides of actinides HSE06 missed the measured gap by 0.3 eV on average."}, "notes": ["Spin–orbit coupling, which is left out, splits a partly filled f shell, and may change this gap markedly.", "The remaining notes are on the crystal's structure and ground state.", "A partly filled 5f shell has several states in r²SCAN, and a calculation can end in one that is up to 0.1 eV per atom above the lowest, with another gap and another ranking of the magnetic orders.", "r²SCAN puts the filled 5f levels of plutonium too high and the empty ones too low, so the real gap may be much wider than r²SCAN's, as it was by 1.5 to 2 eV in our tests of three dioxides.", "r²SCAN can choose the wrong magnetic order, or give one to a crystal that really has none."], "caution": "The crystal's structure or ground state is in some doubt; see the notes after the results.", "structure": {"cell": {"a": 9.857}, "sites": [["Cs", "8c", 0.25, 0.25, 0.25], ["Rb", "4a", 0, 0, 0], ["Pu", "4b", 0.5, 0.5, 0.5], ["F", "24e", 0.2694, 0, 0]], "relaxed_in": "r²SCAN", "starting_structure": "a calculated one from the Alexandria database"}, "values": {"band_gap_eV": 3.21, "gap_type": "direct", "valence_top_at": "Γ", "conduction_bottom_at": "Γ", "least_direct_gap_eV": 3.21, "band_gap_with_spin_orbit_eV": null}, "ground_state": {"method": "r²SCAN", "program": "dft", "energy_above_hull_meV_per_atom": 35, "band_gap_eV": 1.46, "band_gap_with_spin_orbit_eV": 1.05, "magnetic_order": "ferromagnetic", "kind_of_order_is_decided_in_this_method": false}, "notes_on_the_results": {"notes": ["Both edges belong to the majority spin.", "HSE06 with spin–orbit coupling isn't set up here for magnets. The change that the coupling makes in r²SCAN would leave a gap of 2.80 eV, but what it does to this partly filled shell there needn't hold in HSE06.", "The remaining notes are on the crystal's structure and ground state.", "The ground state's moments on plutonium are the spins alone, without the orbital moments that spin–orbit coupling brings. The real moments on plutonium, and their order, may be quite different, or they may vanish.", "The magnetic order is undecided, since the lowest states are too close to rank with confidence.", "A distortion to a lower symmetry strains the crystal by up to 0.7% and shifts atoms by up to 0.02 Å, which is averaged out in the structure that is given."]}, "run_times": {"this_property": ["HSE06 single point with band energies, 2 runs (10 atoms, 3×3×3 k-mesh, bands at 6 k-points, spin-polarised): 81 s to 1.7 min each on 16 vCPUs (Intel Xeon).", "PBEsol+U single point, 2 runs (10 atoms, 16 k-points, spin-polarised): 4 to 10 s each on 4 vCPUs.", "PBEsol+U search for the lowest filling of the orbitals (10 atoms, 16 k-points, spin-polarised, light settings): 14 s on 4 vCPUs (AMD EPYC).", "Together these used 51 vCPU-minutes."]}}